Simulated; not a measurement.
{"formula": "HgCd3S4", "space_group": "P-43m", "property": "self-trapping of a carrier as a small polaron", "of": {"carrier": "electron"}, "method": {"name": "r²SCAN+rVV10 supercell at one k-point, searched from several distortions in PBEsol, with the carrier's self-interaction avoided by taking its energy from an orbital of the distorted, neutral cell and its forces from a run with a twentieth of it, and corrected for the cell's size", "program": "VASP 6.6.1, with our DFT code for the permittivities, and pydefect 0.10.1 for the correction", "known_error": "In 34 cases in oxides and halides, of which only three were free holes, it agreed with measurement on whether a carrier traps itself."}, "notes": ["A starting distortion around a single atom was calculated for Hg and Cd, and for no other element.", "The values leave out spin–orbit coupling.", "The remaining notes are on the crystal's structure and ground state.", "Without spin–orbit coupling, a narrow gap in r²SCAN+rVV10 of a compound of Sb, Te, Hg or Tl can be too wide as well as too narrow."], "values": {"trapping_energy_eV": 0.0}, "structure": {"cell": {"a": 5.861}, "sites": [["Hg", "1a", 0, 0, 0], ["Cd", "3c", 0, 0.5, 0.5], ["S", "4e", 0.2518, 0.2518, 0.2518]], "relaxed_in": "r²SCAN+rVV10", "starting_structure": "a calculated one from the Alexandria database"}, "ground_state": {"method": "r²SCAN+rVV10", "program": "our DFT code", "energy_above_hull_meV_per_atom": 15, "magnetic_order": "none"}, "notes_on_the_results": {"notes": ["The supercell has 48 atoms, and its images lie 10.2 Å apart. In that cell, at one mean-value k-point, away from Γ, VASP relaxed two starting distortions with PBEsol, in which none bound the electron, and then the likeliest that hadn't stayed localised with r²SCAN+rVV10. In r²SCAN+rVV10, at that k-point, the undistorted cell's lowest empty orbital is 60% on S, 20% on Hg and 20% on Cd, counting only what lies within spheres about the atoms, which would miss much of it if it is s-like.", "No self-trapped electron was found. Held on a single Hg (one with 4 S neighbours), it costs 1.4 eV more than a free one in PBEsol. From the likeliest other starting structure it spread too far to count as localised in both functionals, even when the forces that it exerts on the atoms were artificially increased. So the trapping energy is given as 0. A large polaron, wider than the cell, isn't ruled out."]}, "run_times": {"this_property": ["Our DFT code, r²SCAN single point, 2 runs (8 atoms): 5 s (54 k-points) and 10 s (256 k-points) on 4 vCPUs (AMD EPYC).", "Our DFT code, r²SCAN single point with band energies, 2 runs (8 atoms, 54 k-points): 7 s (bands at 2 k-points) and 8 s (bands at 19 k-points) on 4 vCPUs (AMD EPYC).", "Our DFT code, r²SCAN DFPT Γ-point phonons, permittivity and Born charges with their ground state (8 atoms, 108 k-points, 500-point k-mesh for the density and further k-points of its own for the field's response): 48 s on 16 vCPUs (AMD EPYC).", "pydefect, finite-size charge corrections: 2 s on 4 vCPUs (Intel Xeon)."]}}